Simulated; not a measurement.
{"formula": "Tl2Ni(CN)4", "space_group": "P2_1/c", "property": "band gap", "method": {"name": "HSE06, without phonons or spin–orbit coupling, but for the values that name the coupling", "program": "dft", "known_error": "In our tests on eight compounds of Cr, Fe, Co or Ni without moments, HSE06's gap was always wider than the measured one, by 0.5 to 2.3 eV, about as much as it lay above plain r²SCAN's."}, "notes": ["HSE06's band edges were sought on its k-mesh, at points where the ground state's bands lie at or near their edges, and where its own levels pointed to a narrower gap. So a place that symmetry doesn't fix is usually taken from those bands, and is only rough.", "The change that spin–orbit coupling makes to the gap is from HSE06 made self-consistent with it.", "Coordinates of k are in the reciprocal axes of the conventional cell."], "structure": {"cell": {"a": 6.222, "b": 7.143, "c": 9.762, "beta": 112.58}, "sites": [["Tl", "4e", 0.3046, 0.157, 0.5793], ["Ni", "2a", 0, 0, 0], ["C", "4e", 0.0041, 0.4998, 0.6896], ["C", "4e", 0.2521, 0.6586, 0.5605], ["N", "4e", 0.0077, 0.0005, 0.3097], ["N", "4e", 0.4102, 0.739, 0.1003]], "relaxed_in": "r²SCAN", "starting_structure": "a measured one from the Crystallography Open Database"}, "values": {"band_gap_eV": 3.34, "gap_type": "indirect", "valence_top_at": "Γ", "conduction_bottom_at": "near k = (0.03, 0.5, −0.3)", "least_direct_gap_eV": 3.58, "least_direct_gap_at": "near k = (0.05, 0.46, −0.35)", "band_gap_with_spin_orbit_eV": 3.19, "least_direct_gap_with_spin_orbit_eV": 3.44}, "ground_state": {"method": "r²SCAN", "program": "dft", "energy_above_hull_meV_per_atom": 211, "band_gap_eV": 2.4, "band_gap_with_spin_orbit_eV": 2.27, "magnetic_order": "none"}, "run_times": {"this_property": ["HSE06 single point with band energies, 2 runs (22 atoms): 18 s (12 k-points, bands at 3 k-points) and 28 s (24 k-points, bands at 6 k-points) on 16 vCPUs (AMD EPYC).", "HSE06+SOC single point with band energies (22 atoms, 12 k-points, bands at 3 k-points): 80 s on 32 vCPUs (AMD EPYC).", "Together these used 55 vCPU-minutes."]}}